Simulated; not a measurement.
{"formula": "Na3Bi(BO3)(PO4)", "space_group": "P2_1/m", "property": "Bader charges", "method": {"name": "r²SCAN, with Bader's analysis of the density", "program": "our DFT code", "known_error": "In our tests on over 100 crystals, our DFT code's and VASP's mean charges of an element differed by 0.01 e in the median, and by about 0.3 e at most, in perchlorates, where our DFT code's match a calculation with all the electrons."}, "notes": ["Sites are numbered by element in the order of the structure's list, and are given only where an element's atoms differ by 0.05 e or more.", "A Bader charge is not an oxidation state: in a salt it's usually smaller, and in an alloy it also counts how the atoms share the space.", "Our own script averages the atoms' charges, and gives any maximum of the density on a bond between two like atoms of a non-metal or metalloid to those atoms.", "The values leave out spin–orbit coupling.", "The remaining notes are on the crystal's structure and ground state.", "With spin–orbit coupling a gap in r²SCAN is usually too narrow, so it needn't be nearer the real one than the gap without."], "structure": {"cell": {"a": 5.298, "b": 6.982, "c": 9.335, "beta": 91.81}, "sites": [["Na", "2e", 0.2319, 0.25, 0.4397], ["Na", "4f", 0.2489, 0.5084, 0.7356], ["Bi", "2e", 0.7728, 0.25, 0.8592], ["B", "2e", 0.7438, 0.25, 0.5721], ["P", "2e", 0.2792, 0.25, 0.103], ["O", "2e", 0.208, 0.25, 0.9398], ["O", "2e", 0.5261, 0.25, 0.6539], ["O", "2e", 0.5657, 0.25, 0.1211], ["O", "2e", 0.7423, 0.25, 0.4294], ["O", "2e", 0.97, 0.25, 0.6562], ["O", "4f", 0.1637, 0.0753, 0.1798]], "relaxed_in": "r²SCAN", "starting_structure": "a calculated one from the Materials Project"}, "values": {"mean_charges_e": {"Na": 0.89, "Bi": 2.0, "B": 2.39, "P": 3.85, "O": -1.56}, "charges_of_unlike_sites_e": {"O1": -1.54, "O2": -1.54, "O3": -1.59, "O4": -1.65, "O5": -1.51, "O6": -1.55}, "mean_basin_volumes_Å3": {"Na": 9.0, "Bi": 19.0, "B": 1.8, "P": 2.9, "O": 17.4}}, "ground_state": {"method": "r²SCAN", "program": "our DFT code", "energy_above_hull_meV_per_atom": 28, "magnetic_order": "none"}, "notes_on_the_results": {"notes": ["The remaining notes are on the crystal's structure and ground state.", "Without spin–orbit coupling, a wide gap in r²SCAN of an oxide of Bi is typically within about 10% of the measured edge of absorption."]}, "run_times": {"this_property": ["Our DFT code, r²SCAN single point with Bader charges (26 atoms, 120 k-points): 19 s on 16 vCPUs (Intel Xeon)."]}}